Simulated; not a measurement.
{"formula": "Rb6OsF12", "space_group": "R-3", "property": "Mössbauer parameters", "of": {"nucleus": "189Os"}, "method": {"name": "r²SCAN", "program": "dft", "known_error": "These runs use the DFT code's usual PAW data, as the ground state did."}, "notes": ["The parameters are for atoms at rest. Velocities are for the γ ray of 36.2 keV. The coupling is eQVzz, for the ground level's tabulated quadrupole moment Q of +860 mb (Stone, IAEA, INDC(NDS)-0833, 2021).", "The hyperfine field rests on the calculated magnetic order, leaves out its orbital and dipolar parts, which can be as large, and isn't given as a value. It has hardly been tested at this nucleus, and may be several times off.", "The isomer shift is against a source of ¹⁸⁹Ir, from the density at the nucleus by a straight line that is fitted to the measured shifts of 5 sites. So few sites, none of them in an alloy, make the known error itself unsure, and three of them are complex ions, which we calculated in salts of our own choice. We haven't compared this nucleus's calculated couplings with measured ones.", "Spin–orbit coupling is left out, which can move the gradients at and beside Os. In our tests it moved some heavy elements' by next to nothing, and Bi's in Bi₂Se₃ by over half.", "The gradients are those of the magnetic state, whose order, uneven filling of the orbitals or slight distortion can give a site a gradient or an asymmetry that the structure's symmetry forbids.", "The gradient at Os depends on how its open d shell is filled, which spin–orbit coupling, left out here, can change. In our tests on four salts of Fe with nearly degenerate d orbitals, the splittings were mostly 1.6 to 3 times too large.", "The remaining notes are on the crystal's structure and ground state.", "The magnetic orders were compared without spin–orbit coupling, which is strong on Os, and can change which is lowest.", "r²SCAN can choose the wrong magnetic order, or give one to a crystal that really has none."], "caution": "The crystal's structure or ground state is in some doubt; see the notes after the results.", "structure": {"cell": {"a": 12.04, "c": 11.048}, "sites": [["Rb", "18f", 0.027, 0.2351, 0.6434], ["Os", "3a", 0, 0, 0], ["F", "18f", 0.0201, 0.1379, 0.9023], ["F", "18f", 0.0207, 0.2266, 0.3959]], "relaxed_in": "r²SCAN", "starting_structure": "a calculated one from the Alexandria database"}, "values": {"sites": {"Os": {"isomer_shift_mm_per_s": 0.23, "quadrupole_coupling_mm_per_s": 1.05, "Vzz_1e21_V_per_m2": 1.47, "asymmetry": 0, "Vzz_axis": "along c", "contact_hyperfine_field_T": null}}}, "ground_state": {"method": "r²SCAN", "program": "dft", "energy_above_hull_meV_per_atom": 89, "magnetic_order": "ferromagnetic", "kind_of_order_is_decided_in_this_method": false}, "notes_on_the_results": {"notes": ["At Os the calculation gives a contact hyperfine field of −134.7 T, counted as positive along the crystal's net spin moment.", "By Löwdin's projections in the DFT code, Os's d orbitals hold 5.34 electrons, and dxy + dx²−y² − (dxz + dyz)/2 − dz² is −0.01, with z along the axis of Vzz. These counts move charge from anions to cations, so they compare only between sites with like neighbours, and to about 0.03 electron. A positive imbalance makes Vzz more positive, but uneven p orbitals, which aren't counted, often outweigh it.", "The remaining notes are on the crystal's structure and ground state.", "The magnetic order is undecided, since the lowest states are too close to rank with confidence. The spins lie 7.9 Å or more apart and hardly couple, so they would be paramagnetic at all but the lowest temperatures.", "The Os ions lie on a symmetry axis and, by a rough count from the net moment, may have their d level partly filled. Uniform strains that split it led to no clearly lower state, but no run started from a Jahn–Teller distortion that alternates from ion to ion. So r²SCAN could have missed a gap that needs such a distortion, or an order of the orbitals or charges.", "Without a U, the gap in r²SCAN of a compound with moments on an open d shell can be several times too narrow."]}, "run_times": {"this_property": ["r²SCAN single point with electric field gradients, 2 runs (19 atoms, 8×8×8 k-mesh, spin-polarised): 60 s to 3.0 min each on 16 vCPUs (Intel Xeon).", "r²SCAN single point with electric field gradients on a coarser k-mesh as a check, 2 runs (19 atoms, 176 k-points, spin-polarised): 2.1 to 2.6 min each on 4 vCPUs (Intel Xeon).", "r²SCAN single point (19 atoms, 224 k-points, spin-polarised): 97 s on 16 vCPUs (Intel Xeon).", "Together these used 1.8 vCPU-hours."]}}